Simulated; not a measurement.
{"film": "amorphous TiO₂", "guest": "Sc", "charge": "+3", "method": "Plane-wave PAW DFT in our DFT code, at Γ, in fixed periodic cells with one added atom of the guest. Many starts were proposed by a learned potential, and r²SCAN found every structure here, with a cutoff of 330 eV, coarse grids and a held total spin. Energies are single points at those structures, with a free spin and the program's search for lower electronic states, in r²SCAN, r²SCAN+rVV10 and PBEsol at 570 eV, and in HSE06 and DD-PBE0 at 510 eV. (The cutoffs are smooth, and the program's warnings quote their upper ends, 10% higher.) Another method may prefer another site, spin or path than r²SCAN's. DD-PBE0 is PBE0 with 1/ε∞ of exact exchange, here 0.18. A full shell with a wide gap was tested for a magnetic state only in r²SCAN. There is no spin–orbit coupling, and no thermal or zero-point term. A cell's highest filled and lowest empty Kohn–Sham levels are given where they lie at the guest, shifted for its images, which can put them outside the gap.", "cells": "The film is modelled by 6 periodic cells, with no surface, which were chosen from 8 for a low energy and a wide gap. First the learned potential PET-MAD-S 1.6 quenched them from the melt at a median rate of about 50 K/ps, with springs to keep hot anions from pairing. r²SCAN, in an earlier build of our DFT code, then aged each by keeping whichever of over 100 local disturbances lowered it, and r²SCAN+rVV10 relaxed it to zero stress. This record uses 3 of them.", "check_against_measurements": "This film and charge haven't been checked. In the method's main check, which it missed, singly charged ions' barriers in SiO₂ and As₂Se₃ were about a quarter too low. Six looser comparisons were from 56% too low to 31% too high, and four disputed or doubtful measurements were missed by factors of 2 to 9.", "known_errors": "Cells' barriers scatter by a median 21% of their mean. A missed chain leaves a barrier too high, and a missed site too low. Searched twice as hard from another seed, 11 barriers under 2.8 eV moved by a mean of 7% (37% at worst). Higher ones are usually too high: 11 moved by a mean of 12% (39% at worst), mostly downwards. The RPA, at r²SCAN's structures, differed from 113 full shells' barriers by a mean of 4%, and VASP's r²SCAN from 14 barriers by 1%. In cells four times as large, 9 barriers at charge +1 moved by a mean of 1.4%, and 3 other saddles weren't found again. Real films have rarer and deeper traps, and other defects, than a few small cells do.", "film_alone": {"atoms_in_a_cell": {"O": 72, "Ti": 36}, "density_g_per_cm3": 3.83, "r²SCAN_permittivity_at_Γ_as_a_median_of_three_cells": {"static": 33.0, "optical": 5.44}, "gap_at_Γ_eV": {"r²SCAN": 3.01, "r²SCAN+rVV10": 3.01, "PBEsol": 2.63, "HSE06": 4.2, "DD-PBE0": 4.3}}, "definitions": "A cell's barrier is the highest top on the lowest chain of hops found that takes the guest from its lowest site to a site at least 10 Å away, and counts from the lowest site. The search, in r²SCAN, pulled the guest from the low sites in many directions, ran elastic bands between some of them, converged the saddles that mattered, and relaxed to both sides of each. The other methods were run only at the first site and r²SCAN's one or two highest tops, so they can miss their own highest. It's that atom's own barrier, with no field and no other defect. The charge is the whole cell's, and the barrier has no correction for its images. The film's strain energy is that of its atoms as they stand, with the guest taken away, over the untouched film. Its lasting change compares the last site with the first, each emptied and relaxed. Two of the film's atoms count as bonded up to 0.33 Å over their covalent radii's sum, unless both are Si, Ge, B or P and they share two or more N, O or C neighbours. A bond is listed as broken or made only if their distance also changes by over 0.5 Å, and a metal's contacts with metals, Si or Ge aren't listed.", "this_charge's_mean_energy_over_the_stablest_at_mid-gap_eV": {"r²SCAN": 0.0, "HSE06": 0.0}, "methods_spread_percent_of_r²SCAN's": 15, "methods_agree_on_the_cells'_order": true, "rates": {"about": "log₁₀ of the rate a second of such a move, from each method's mean barrier, with an assumed prefactor of 10¹³ a second, no field, and the film and the charge unchanged. An error of 0.2 eV is 1.5 powers of ten at 400 °C.", "100 °C": {"r²SCAN": -22.3, "r²SCAN+rVV10": -22.1, "PBEsol": -18.5, "HSE06": -23.7, "DD-PBE0": -22.7, "r²SCAN's_slowest_and_fastest_cells": [-24.6, -20.2]}, "400 °C": {"r²SCAN": -6.5, "r²SCAN+rVV10": -6.5, "PBEsol": -4.4, "HSE06": -7.4, "DD-PBE0": -6.8, "r²SCAN's_slowest_and_fastest_cells": [-7.8, -5.4]}}, "by_cell": {"cell 1": {"search": "11 paths that a learned potential proposed, 227 pulls and 18 bands met 133 sites and 42 converged saddles, in 10,340 force calls, of which the last 3,803 gained little or nothing.", "r²SCAN": {"lowest_site": {"film's_bonds_changed": "none", "neighbours_Å": "O 2.06, O 2.12, O 2.12, O 2.21, O 2.21, O 2.32", "guest's_Bader_charge_e": 2.15, "cell's_moment_μB": 0, "film's_strain_energy_eV": 3.21, "atoms_within_3.6_Å_of_the_guest_xyz": "O 1.69 0.33 -1.13; O -0.64 -0.23 2.00; O -1.68 0.11 -1.29; O 0.69 2.05 0.45; O 0.76 -1.89 0.85; O 0.21 -1.67 -1.60; Ti 0.83 -1.32 2.67; O 2.06 0.09 2.30; Ti -1.70 -1.59 -2.05; Ti 2.04 -1.21 -2.10; Ti 0.07 -3.28 -0.19; Ti 2.30 2.13 -0.99; Ti 1.96 1.91 2.00; O -1.75 -2.99 -0.78"}, "highest_top": {"distance_from_the_lowest_site_Å": 7.3, "film's_bonds_changed_since_then": {"broken": {"Ti–O": 3}, "made": {"Ti–O": 3}}, "neighbours_Å": "O 1.98, O 2.01, O 2.02, O 2.10, O 2.12, O 2.43", "guest's_Bader_charge_e": 2.04, "cell's_moment_μB": 0, "film's_strain_energy_eV": 4.85, "atoms_within_3.6_Å_of_the_guest_xyz": "O -0.05 1.84 -0.74; O 1.50 -0.95 0.95; O -2.00 0.19 -0.20; O -0.59 -2.02 0.15; O 1.20 -0.45 -1.68; O -0.52 -0.14 2.37; Ti -1.99 1.95 0.03; Ti -0.26 -1.88 2.08; Ti 1.41 1.74 -1.83; O -0.88 2.32 1.65; Ti 2.07 -2.05 -0.86; Ti -2.17 -2.04 -0.79; O 2.68 1.61 -0.06; Ti 2.95 0.24 1.12; O 1.72 1.19 2.44; Ti -0.04 1.54 3.10; O -2.29 -1.24 -2.45"}, "hops": [{"top_eV": 2.55, "neighbours_at_the_top_Å": "O 2.00, O 2.01, O 2.09, O 2.14, O 2.44, O 2.84", "next_site_eV": 0.86, "neighbours_there_Å": "O 1.99, O 2.05, O 2.06, O 2.07, O 2.13, O 2.51", "guest_moves_Å": 3.3, "film's_largest_move_Å": 2.8, "lesser_sites_passed": 4}, {"top_eV": 1.12, "neighbours_at_the_top_Å": "O 1.99, O 2.05, O 2.05, O 2.12, O 2.13, O 2.38", "next_site_eV": 0.56, "neighbours_there_Å": "O 2.00, O 2.02, O 2.06, O 2.07, O 2.15, O 2.84", "guest_moves_Å": 0.2, "film's_largest_move_Å": 1.0, "lesser_sites_passed": 1}, {"top_eV": 1.95, "neighbours_at_the_top_Å": "O 1.93, O 1.95, O 1.99, O 2.42, O 2.45, O 2.83", "next_site_eV": 1.36, "neighbours_there_Å": "O 2.00, O 2.01, O 2.13, O 2.21, O 2.23, O 2.33", "guest_moves_Å": 1.9, "film's_largest_move_Å": 0.7}, {"top_eV": 2.5, "neighbours_at_the_top_Å": "O 2.00, O 2.00, O 2.11, O 2.14, O 2.22, O 2.35", "next_site_eV": 0.61, "neighbours_there_Å": "O 2.11, O 2.13, O 2.14, O 2.14, O 2.21, O 2.28, O 2.28, O 2.76", "guest_moves_Å": 1.0, "film's_largest_move_Å": 2.2, "lesser_sites_passed": 3}, {"top_eV": 2.59, "neighbours_at_the_top_Å": "O 1.98, O 2.01, O 2.02, O 2.10, O 2.12, O 2.43", "next_site_eV": 0.46, "neighbours_there_Å": "O 2.01, O 2.02, O 2.06, O 2.11, O 2.13, O 2.73", "guest_moves_Å": 4.4, "film's_largest_move_Å": 0.7, "lesser_sites_passed": 2}, {"top_eV": 1.24, "neighbours_at_the_top_Å": "O 2.06, O 2.07, O 2.08, O 2.10, O 2.45, O 2.88, O 2.94, O 2.96", "next_site_eV": 0.08, "neighbours_there_Å": "O 2.02, O 2.05, O 2.11, O 2.19, O 2.21, O 2.33, O 2.80", "guest_moves_Å": 3.0, "film's_largest_move_Å": 0.5}], "film's_bonds_changed_at_the_end": {"broken": {"Ti–O": 1}, "made": {"Ti–O": 2}}, "lasting_change_in_the_film_eV": 0.0}}, "cell 2": {"search": "20 paths that a learned potential proposed, 648 pulls and 30 bands met 216 sites and 79 converged saddles, in 23,805 force calls, of which the last 3,891 gained little or nothing. It had gone on from a lower site that was found after it first ended.", "r²SCAN": {"lowest_site": {"film's_bonds_changed": {"broken": {"Ti–O": 13}, "made": {"Ti–O": 12}}, "neighbours_Å": "O 2.04, O 2.13, O 2.18, O 2.23, O 2.25, O 2.33, O 2.42", "guest's_Bader_charge_e": 2.16, "cell's_moment_μB": 0, "film's_strain_energy_eV": 2.95, "atoms_within_3.6_Å_of_the_guest_xyz": "O 1.55 0.63 -1.17; O 1.17 -1.68 0.60; O 0.65 1.02 1.82; O -1.36 0.87 -1.53; O -1.88 -1.22 -0.25; O 0.29 -1.61 -1.67; O 0.16 2.41 -0.10; O -2.68 1.57 0.39; Ti 2.24 -0.95 -2.05; Ti -1.41 -1.69 -2.39; Ti 2.09 2.40 -0.75; Ti -1.57 2.77 -0.77; Ti -3.24 0.12 -0.66; Ti 0.87 -3.31 -0.60; Ti 2.01 0.38 2.83; Ti 0.23 3.13 1.75"}, "highest_top": {"distance_from_the_lowest_site_Å": 4.6, "film's_bonds_changed_since_then": {"broken": {"Ti–O": 16}, "made": {"Ti–O": 16}}, "neighbours_Å": "O 1.90, O 2.07, O 2.08, O 2.13, O 2.15", "guest's_Bader_charge_e": 2.11, "cell's_moment_μB": 0, "film's_strain_energy_eV": 4.62, "atoms_within_3.6_Å_of_the_guest_xyz": "O -1.00 -0.08 1.61; O 2.06 0.12 0.18; O 0.59 -1.81 0.85; O 0.51 0.79 -1.91; O 0.07 2.10 0.42; Ti 2.30 -0.03 -1.78; Ti 2.44 -1.87 0.65; Ti 0.68 2.27 2.20; Ti 0.94 2.65 -1.65; Ti -2.56 0.49 2.01; O 1.18 -1.48 -2.79; O 2.85 -1.73 -1.14"}, "hops": [{"top_eV": 2.3, "neighbours_at_the_top_Å": "O 2.01, O 2.03, O 2.10, O 2.12, O 2.75, O 2.81", "next_site_eV": 1.88, "neighbours_there_Å": "O 2.05, O 2.06, O 2.12, O 2.20, O 2.20, O 2.31", "guest_moves_Å": 1.8, "film's_largest_move_Å": 1.7, "lesser_sites_passed": 4}, {"top_eV": 2.53, "neighbours_at_the_top_Å": "O 2.06, O 2.13, O 2.16, O 2.25, O 2.39, O 2.71", "next_site_eV": 1.59, "neighbours_there_Å": "O 1.97, O 2.01, O 2.19, O 2.20, O 2.21", "guest_moves_Å": 3.6, "film's_largest_move_Å": 1.3, "lesser_sites_passed": 1}, {"top_eV": 2.17, "neighbours_at_the_top_Å": "O 1.96, O 2.04, O 2.05, O 2.32, O 2.75", "next_site_eV": 1.79, "neighbours_there_Å": "O 1.98, O 2.02, O 2.06, O 2.12, O 2.31", "guest_moves_Å": 1.1, "film's_largest_move_Å": 1.0}, {"top_eV": 2.78, "neighbours_at_the_top_Å": "O 1.90, O 2.07, O 2.08, O 2.13, O 2.15", "next_site_eV": 1.89, "neighbours_there_Å": "O 1.91, O 2.02, O 2.05, O 2.10, O 2.19", "guest_moves_Å": 2.7, "film's_largest_move_Å": 1.7, "lesser_sites_passed": 2}, {"top_eV": 2.39, "neighbours_at_the_top_Å": "O 1.92, O 1.95, O 2.00, O 2.08, O 2.21", "next_site_eV": 0.16, "neighbours_there_Å": "O 2.07, O 2.10, O 2.12, O 2.12, O 2.13, O 2.36, O 2.60", "guest_moves_Å": 2.7, "film's_largest_move_Å": 1.5, "lesser_sites_passed": 1}, {"top_eV": 2.23, "neighbours_at_the_top_Å": "O 1.99, O 2.02, O 2.03, O 2.33, O 2.69, O 2.76, O 2.76, O 2.95", "next_site_eV": 1.41, "neighbours_there_Å": "O 2.07, O 2.12, O 2.13, O 2.17, O 2.17, O 2.22", "guest_moves_Å": 2.5, "film's_largest_move_Å": 0.9, "lesser_sites_passed": 1}], "film's_bonds_changed_at_the_end": {"broken": {"Ti–O": 12}, "made": {"Ti–O": 12}}, "lasting_change_in_the_film_eV": 0.34}}, "cell 3": {"search": "10 paths that a learned potential proposed, 437 pulls and 18 bands met 152 sites and 53 converged saddles, in 14,723 force calls, of which the last 4,045 gained little or nothing.", "r²SCAN": {"first_site": {"film's_bonds_changed": {"broken": {"Ti–O": 3}, "made": {"Ti–O": 4}}, "neighbours_Å": "O 2.02, O 2.13, O 2.15, O 2.16, O 2.17, O 2.21, O 2.48", "guest's_Bader_charge_e": 2.13, "cell's_moment_μB": 0, "film's_strain_energy_eV": 3.19, "atoms_within_3.6_Å_of_the_guest_xyz": "O -1.06 1.42 -0.97; O -1.04 -1.17 -1.44; O 1.14 0.59 1.73; O -0.22 -1.98 0.84; O -1.69 0.54 1.25; O 1.53 1.27 -0.95; O 2.21 -1.09 -0.30; Ti -2.58 1.62 -0.05; Ti 2.45 -0.89 1.67; Ti -0.80 -2.91 -0.73; Ti 2.66 0.08 -1.73; Ti 0.22 2.70 -1.73; O 0.67 3.21 0.30; Ti 2.27 2.35 1.03; Ti -0.55 -2.17 2.61; O 1.53 -0.67 -3.02; O 0.84 -3.09 -1.51; O -1.15 -0.57 3.35"}, "highest_top": {"distance_from_the_lowest_site_Å": 5.5, "film's_bonds_changed_since_then": {"broken": {"Ti–O": 8}, "made": {"Ti–O": 8}}, "neighbours_Å": "O 1.98, O 1.99, O 1.99, O 2.18, O 2.48, O 2.81", "guest's_Bader_charge_e": 2.11, "cell's_moment_μB": 0, "film's_strain_energy_eV": 4.29, "atoms_within_3.6_Å_of_the_guest_xyz": "O 0.83 -0.57 -1.71; O 0.44 1.80 0.73; O -1.03 -0.61 1.60; O 1.11 -1.82 0.49; O -1.94 0.17 -1.54; O 1.80 0.11 2.16; Ti -0.63 0.04 -2.75; Ti 0.07 0.04 2.92; O -0.03 1.90 -2.36; Ti 2.07 -1.99 -1.03; O -2.15 -2.57 -0.10; O -1.34 3.15 -0.32; Ti -0.97 2.92 1.57; Ti -2.00 -2.27 1.69; Ti 2.17 2.72 0.41"}, "hops": [{"top_eV": 0.59, "neighbours_at_the_top_Å": "O 2.02, O 2.12, O 2.15, O 2.15, O 2.16, O 2.17, O 2.63", "next_site_eV": 0.18, "neighbours_there_Å": "O 2.02, O 2.11, O 2.14, O 2.16, O 2.16, O 2.17, O 2.66", "guest_moves_Å": 0.1, "film's_largest_move_Å": 1.1}, {"top_eV": 1.86, "neighbours_at_the_top_Å": "O 1.92, O 1.97, O 2.05, O 2.07, O 2.16", "next_site_eV": 1.12, "neighbours_there_Å": "O 2.00, O 2.03, O 2.10, O 2.10, O 2.17, O 2.17", "guest_moves_Å": 2.6, "film's_largest_move_Å": 1.1, "lesser_sites_passed": 1}, {"top_eV": 2.14, "neighbours_at_the_top_Å": "O 2.00, O 2.07, O 2.11, O 2.12, O 2.39, O 2.43, O 2.43, O 2.89", "next_site_eV": 0.9, "neighbours_there_Å": "O 2.04, O 2.06, O 2.07, O 2.09, O 2.17, O 2.18", "guest_moves_Å": 2.2, "film's_largest_move_Å": 2.3, "lesser_sites_passed": 2}, {"top_eV": 2.46, "neighbours_at_the_top_Å": "O 1.98, O 1.99, O 1.99, O 2.18, O 2.48, O 2.81", "next_site_eV": 0.92, "neighbours_there_Å": "O 2.06, O 2.07, O 2.10, O 2.11, O 2.11, O 2.25", "guest_moves_Å": 4.2, "film's_largest_move_Å": 1.1, "lesser_sites_passed": 3}, {"top_eV": 2.39, "neighbours_at_the_top_Å": "O 1.99, O 1.99, O 2.02, O 2.13, O 2.36, O 2.80", "next_site_eV": 1.32, "neighbours_there_Å": "O 2.13, O 2.16, O 2.19, O 2.22, O 2.26, O 2.37, O 2.48", "guest_moves_Å": 4.7, "film's_largest_move_Å": 1.0, "lesser_sites_passed": 6}, {"top_eV": 1.9, "top_is": "the highest point of a pull or a band, as no saddle converged", "neighbours_at_the_top_Å": "O 2.02, O 2.13, O 2.14, O 2.17, O 2.67, O 2.70, O 2.75, O 2.93", "next_site_eV": 1.56, "neighbours_there_Å": "O 2.09, O 2.14, O 2.21, O 2.21, O 2.23, O 2.29, O 2.67", "guest_moves_Å": 0.4, "film's_largest_move_Å": 1.0, "lesser_sites_passed": 1}], "film's_bonds_changed_at_the_end": {"broken": {"Ti–O": 5}, "made": {"Ti–O": 4}}, "lasting_change_in_the_film_eV": -0.19}}}, "run_times": ["further relaxations at one charge, in r²SCAN at the searches' cutoff, in our DFT code, 3 runs (109 atoms): 59 to 67 s each on one H100.", "a stretch of the search for hops, in r²SCAN at the searches' cutoff, in our DFT code, 13 runs (109 atoms): 301 to 956 s each on one H100.", "searches for saddles and their ends with a learned potential, and not DFT, 10 runs (109 atoms): 271 to 695 s each on one shared H100.", "saddles from proposed paths, in r²SCAN at the searches' cutoff, in our DFT code, 5 runs (109 atoms): 126 to 225 s each on one H100.", "bands that could complete a lower chain, in r²SCAN at the searches' cutoff, in our DFT code, 7 runs (109 atoms): 25 to 71 s each on one H100.", "single points in r²SCAN, with the search for lower states, in our DFT code, 13 runs (108 to 109 atoms): 83 to 1,150 s each on 8 vCPUs (AMD EPYC 9755).", "single points in r²SCAN, then r²SCAN+rVV10, then PBEsol, with the search for lower states, in our DFT code, 8 runs (109 atoms): 148 to 201 s each on 8 vCPUs (AMD EPYC 9755).", "single points in HSE06, then DD-PBE0, with the search for lower states, in our DFT code, 8 runs (109 atoms): 16 to 33 s each on one H100.", "relaxations of the film with the guest taken out, in r²SCAN at the searches' cutoff, in our DFT code, 5 runs (108 atoms): 149 to 543 s each on 4 vCPUs (AMD EPYC 9755)."]}